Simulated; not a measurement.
{"material": "amorphous Ge₄₈As₁₃Te₃₉", "nominal_atomic_percent": {"As": 13.0, "Ge": 48.0, "Te": 39.0}, "how_its_cells_were_made": "A learned potential (a NEP) cooled 6 melts of about 100 atoms (starting temperature 1200 K) at 0.7 K/ps, under 0.3 GPa, and another, PET-MAD, annealed them. VASP, in r²SCAN+rVV10 without spin, then relaxed each glass's atoms and volume at 0 K. The melts were cooled under a load, which was chosen to bring six trial glasses near their measured densities. So fast a quench leaves more disorder than a real glass has, and the composition may really crystallise or unmix.", "cell": "Number 2 of 6. One cell's values scatter about the glass's.", "atoms_in_the_cell": {"As": 14, "Ge": 49, "Te": 40}, "structure": {"method": "A learned potential's quench, last relaxed in r²SCAN+rVV10 by our DFT code.", "cubic_cell_side_angstrom": 14.483, "positions_angstrom": {"As": [[0.42, 1.47, 13.32], [13.64, 3.42, 6.78], [10.84, 5.18, 7.44], [10.83, 13.66, 1.01], [10.78, 11.99, 6.84], [11.55, 10.36, 12.65], [9.43, 0.42, 4.09], [2.33, 0.89, 6.43], [12.06, 5.77, 9.53], [9.46, 12.8, 2.85], [0.07, 12.42, 5.6], [10.72, 4.14, 10.85], [14.15, 2.73, 9.07], [14.23, 13.44, 7.82]], "Ge": [[0.92, 2.62, 3.18], [1.12, 4.74, 6.09], [10.8, 13.24, 10.38], [11.0, 14.25, 5.84], [7.47, 13.01, 1.41], [8.52, 5.44, 8.28], [10.12, 8.37, 13.25], [14.02, 3.7, 14.19], [3.28, 6.63, 0.6], [5.35, 11.8, 2.3], [6.62, 9.4, 12.84], [0.02, 14.42, 0.73], [8.8, 5.82, 10.74], [4.42, 5.36, 7.91], [8.29, 13.04, 13.54], [13.87, 7.62, 12.25], [6.01, 13.41, 12.62], [7.07, 7.78, 1.94], [11.76, 4.22, 13.1], [1.27, 4.49, 9.77], [1.99, 4.25, 1.42], [2.55, 7.35, 3.12], [10.05, 9.58, 3.61], [7.4, 7.13, 6.92], [10.95, 7.42, 6.45], [13.21, 14.3, 4.71], [4.18, 9.09, 5.87], [7.03, 6.88, 12.29], [12.65, 0.23, 2.27], [8.58, 10.92, 5.25], [12.64, 10.91, 5.62], [5.65, 12.0, 10.65], [12.76, 9.77, 9.56], [1.81, 1.45, 8.81], [12.33, 12.14, 8.75], [1.91, 10.85, 12.48], [9.67, 11.72, 11.93], [4.25, 0.79, 1.47], [6.35, 2.75, 5.56], [5.9, 1.44, 12.76], [9.58, 0.74, 13.06], [11.84, 11.4, 0.45], [7.2, 6.56, 4.38], [7.3, 0.42, 5.36], [9.11, 0.17, 9.21], [5.99, 4.03, 14.06], [4.94, 13.71, 8.9], [0.22, 1.68, 5.41], [1.63, 12.22, 8.81]], "Te": [[2.17, 13.99, 10.64], [12.09, 6.72, 14.21], [13.29, 8.66, 6.96], [6.85, 3.45, 8.09], [10.52, 7.8, 10.45], [10.64, 1.62, 7.66], [6.34, 9.83, 4.24], [2.24, 9.77, 3.98], [4.37, 6.38, 4.96], [10.35, 6.97, 3.96], [3.54, 3.14, 9.91], [12.82, 2.85, 2.31], [4.35, 9.78, 11.37], [1.23, 8.67, 13.95], [2.79, 2.38, 14.07], [4.7, 4.48, 1.97], [4.06, 12.97, 14.34], [9.89, 2.92, 0.01], [14.46, 11.93, 0.13], [7.92, 10.55, 10.34], [3.7, 11.97, 7.24], [7.98, 5.87, 0.11], [7.46, 13.32, 7.58], [1.77, 0.07, 2.64], [9.07, 9.12, 7.28], [5.21, 13.91, 4.11], [7.08, 1.19, 0.84], [0.89, 5.33, 12.2], [0.3, 6.04, 3.99], [4.98, 8.84, 0.65], [5.52, 7.85, 8.56], [1.69, 6.44, 8.03], [0.94, 9.92, 9.91], [12.5, 10.35, 3.07], [8.11, 1.89, 11.07], [3.35, 3.2, 5.71], [4.7, 5.67, 12.29], [8.1, 4.04, 4.13], [8.95, 9.65, 1.22], [11.97, 0.46, 11.93]]}}, "density": {"method": "The volume that VASP's r²SCAN+rVV10 gave after the learned potential's quench.", "known_error": "It was about 4% under the measured density in 32 chalcogenide glasses and films.", "g_per_cm3": 5.31}, "thermal_conductivity": {"method": "Calculated by the harmonic theory of Allen and Feldman, in r²SCAN+rVV10 without spin, by our plane-wave PAW DFT code. That relaxed the cell's atoms again at its volume, to 0.003 eV/Å, and found its force constants by perturbation theory, at 300 eV and Γ. They were interpolated to 4×4×4 wavevectors. The long-ranged forces of the Born charges are left out in this cell, where the filled and empty levels at that k-point, which may be a defect's, lie within 0.5 eV, and the levels there are smeared by 0.05 eV. A mode's diffusivity sums its couplings to the others by the heat flux, and we gave that sum's delta function a Gaussian's standard deviation of 0.36 meV, which is four spacings of the lower half of the modes. The modes have Bose–Einstein statistics, and the structure is frozen at every temperature. Anharmonicity, the long free paths of sound waves, any electrons' heat and a film's interfaces are left out.", "known_error": "It usually reads low, and it failed its check on changes. For about 35 chalcogenide glasses and films at room temperature, it gave a median of about 0.75 of the measured value, and 0.6 to 1.15 for eight in ten. Most bulk selenides read about 0.7, as did Ge₂Sb₂Te₅, the best-measured film, while one laboratory's films and two Te-rich glasses mostly read high. It followed the changes among bulk Ge–Ga–Se glasses, but among like tellurides it did worse than assuming none. Other temperatures are unchecked, and many such glasses soften or crystallise below 600 K.", "at_300_k_w_per_m_k": 0.164, "along_x_y_and_z_at_300_k_w_per_m_k": [0.159, 0.161, 0.172], "by_temperature_w_per_m_k": {"100 K": 0.15, "150 K": 0.158, "200 K": 0.161, "250 K": 0.163, "300 K": 0.164, "400 K": 0.165, "500 K": 0.165, "600 K": 0.165}}, "run_times": ["r²SCAN+rVV10 relaxation, perturbation theory and Allen–Feldman sums in our DFT code (103 atoms): 1,028 s on 16 vCPUs (AMD EPYC)."]}